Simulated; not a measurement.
{"formula": "Co3O2F4", "space_group": "P2_1/c", "property": "refractive index and optical absorption", "method": {"name": "r²SCAN+U by independent particles, moved to HSE06's gap, without excitons, local fields, phonons or spin–orbit coupling", "program": "dft", "known_error": "We have no test on magnets, and in our tests on 54 other crystals with direct gaps over 1.2 eV, it missed the refractive index measured below the gap by 3% on average."}, "notes": ["In a magnet one shift for all transitions is crude, and those within an ion's own shell, which colour many such crystals, are missing.", "The onsets share the error of HSE06's gap. In our tests on 44 magnetic insulators of 3d metals, HSE06 missed the measured gap, mostly an edge of absorption, by 0.7 eV on average, and was usually too wide.", "Coordinates of k are in the reciprocal axes of the conventional cell.", "The remaining notes are on the crystal's structure and ground state.", "In our tests on five chlorides and bromides, the gap in r²SCAN with a U was up to 1.5 eV too narrow. We have tested no fluoride, whose gap may be several eV too narrow.", "r²SCAN+U can choose the wrong magnetic order, or give one to a crystal that really has none."], "values": {"refractive_index_at_long_wavelengths": 2.09, "electronic_permittivity": 4.38, "refractive_index_at_589_nm": 2.37, "refractive_index_at_589_nm_by_polarisation": {"at 48° from c": 2.07, "at 23° from a": 2.42, "along b": 2.59}, "birefringence_at_long_wavelengths": 0.3, "birefringence_at_589_nm": 0.523, "abbe_number": null, "onset_of_direct_absorption_at_1_per_μm_eV": 2.52, "onset_above_band_gap_eV": 0.01, "onset_of_direct_absorption_at_10_per_μm_eV": 2.53, "direct_absorption_at_589_nm_per_μm": 0, "efficiency_of_an_ideal_solar_cell_0.5_μm_thick_by_direct_absorption_percent": 12.2}, "structure": {"cell": {"a": 4.547, "b": 4.616, "c": 10.301, "beta": 115.88}, "sites": [["Co", "2a", 0, 0, 0], ["Co", "4e", 0.2872, 0.0374, 0.3265], ["O", "4e", 0.033, 0.1831, 0.8336], ["F", "4e", 0.3029, 0.6865, -0.0004], ["F", "4e", 0.3832, 0.2262, 0.1692]], "relaxed_in": "r²SCAN+U (U = 2.3 eV on Co)", "starting_structure": "a calculated one from the Materials Project"}, "ground_state": {"method": "r²SCAN+U", "program": "dft", "energy_above_hull_meV_per_atom": 76, "magnetic_order": "antiferromagnetic", "kind_of_order_is_decided_in_this_method": false}, "notes_on_the_results": {"notes": ["Every transition is moved up by 1.07 eV, which makes the least direct gap 2.52 eV, as in HSE06. That is also its band gap, to within 0.02 eV.", "The transition across r²SCAN+U's least direct gap, at a point near k = (0.33, 0.37, −0.5), is weak: its Kane energy 2|p|²/m is 0.04 eV, as a mean over polarisations. No transition at that point up to 3.0 eV higher has a mean Kane energy of 1 eV. But absorption is strong just above that gap, so the transition across the least direct gap doesn't describe the edge.", "The polarisations' onsets lie close together: their spread, from where one reaches 1 per μm to where all do, is 0.04 eV.", "Up to 10 eV, the mean ε₂, smoothed, has peaks of 5.3 at 2.9 eV, 3.8 at 4.0 eV, 3.3 at 4.8 eV and 2.0 at 7.6 eV.", "The mean index rises by 0.7064 from 656 to 486 nm, for an Abbe number of 1.9, which doesn't count, since the crystal absorbs at or near those wavelengths.", "Sunlight (AM1.5G) offers 6.1 mA/cm² above the band gap of 2.51 eV, of which a film 500 nm thick on a mirror, with no reflection at its front, absorbs 6.0. With only the radiative loss of a perfect absorber with that gap, a film's efficiency would be 12.2%."]}, "run_times": {"this_property": ["HSE06 single point with band energies (18 atoms, 50 k-points, bands at 12 k-points, spin-polarised): 2.2 min on 16 vCPUs (AMD EPYC).", "r²SCAN+U single point with independent-particle optics, 2 runs (18 atoms, 196 k-points, spin-polarised): 2.0 min (1 k-point for the optics, 53 empty bands) and 21 min (77 empty bands) on 16 vCPUs (AMD EPYC).", "Together these used 6.7 vCPU-hours."]}}